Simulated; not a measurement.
{"formula": "HgMn5Br12", "space_group": "C2/m", "property": "band gap", "method": {"name": "HSE06, without phonons or spin–orbit coupling, but for the values that name the coupling", "program": "dft", "known_error": "We have no test on such magnets, and in our tests on 44 magnetic insulators of 3d metals HSE06 missed the measured gap by 0.7 eV on average."}, "notes": ["Whether the gap is direct is left open, since the calculated cell is nearly 3 copies of a smaller one, whose bands it folds together.", "Excitations within a partly filled d shell can absorb light far below this gap.", "That is with the moments along c, and is only an estimate, since a magnet's band edges may be other states in the two methods.", "The remaining notes are on the crystal's structure and ground state.", "r²SCAN+U+rVV10 can choose the wrong magnetic order, or give one to a crystal that really has none."], "caution": "The crystal's structure or ground state is in some doubt; see the notes after the results.", "values": {"band_gap_eV": 3.21, "gap_type": null, "least_direct_gap_eV": null, "band_gap_with_spin_orbit_eV": 3.1, "sizes_of_the_largest_moments_within_atomic_spheres_μB": {"Mn": 4.58}}, "structure": {"cell": {"a": 6.738, "b": 11.672, "c": 12.724, "beta": 79.85}, "sites": [["Hg", "2a", 0, 0, 0], ["Mn", "2d", 0, 0.5, 0.5], ["Mn", "4g", 0, 0.3334, 0], ["Mn", "4h", 0, 0.1667, 0.5], ["Br", "4i", 0.2064, 0, 0.3798], ["Br", "4i", 0.3887, 0, 0.8756], ["Br", "8j", 0.2068, 0.3335, 0.3799], ["Br", "8j", 0.1321, 0.1735, 0.1243]], "relaxed_in": "r²SCAN+U+rVV10 (U = 1.7 eV on Mn)", "starting_structure": "a guess, made by putting other elements into another crystal's structure, and relaxing or resizing it with learned potentials"}, "ground_state": {"method": "r²SCAN+U+rVV10", "program": "dft", "energy_above_hull_meV_per_atom": 7, "band_gap_eV": 2.49, "band_gap_with_spin_orbit_eV": 2.37, "magnetic_order": "ferrimagnetic", "kind_of_order_is_decided_in_this_method": false}, "notes_on_the_results": {"notes": ["The gap with spin–orbit coupling is HSE06's, less the 0.11 eV that the coupling takes from the gap in r²SCAN+U+rVV10 on this structure.", "The remaining notes are on the crystal's structure and ground state.", "The magnetic order is undecided, since the lowest states are too close to rank with confidence."]}, "run_times": {"this_property": ["HSE06 single point with band energies (18 atoms, 18 k-points, bands at 6 k-points, spin-polarised): 83 s on 16 vCPUs (Intel Xeon)."]}}